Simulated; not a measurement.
{"formula": "ZnP2", "space_group": "P4_32_12", "property": "barrier to an ion's migration", "of": {"ion": "Zn", "charge": 2, "mechanism": "vacancy", "path": "the easiest"}, "method": {"name": "HSE06 in a supercell, on paths from nudged elastic bands in the learned potential PET-MAD", "program": "The DFT code, with UPET 0.3.1 and ASE 3.30 for the paths", "known_error": "In our tests on 21 barriers of charged defects in insulators, nearly all of them vacancies, HSE06 missed the measured one by 0.16 eV on average and was too low in 17, where r²SCAN missed by 0.13 eV."}, "notes": ["The barrier is the least energy, above the lowest form of one isolated vacancy, at which the hops that were found join into an endless path. The energy to make the vacancy, its binding to other defects, and zero-point motion are left out.", "The supercell has 96 atoms and repeats every 10.1 Å, with the crystal's lattice held. The vacancy is made by removing Zn²⁺, against a uniform background charge, so no polaron goes with it. The lattice is r²SCAN's, and HSE06's own could give another barrier. The potential has no notion of charge, so its own energies may be those of another charge.", "The potential's own figures and the size corrections come from structures that the learned potential PET-MAD relaxed and DFT didn't. The potential was trained on r²SCAN, and has no notion of charge.", "Each energy has its own size correction, for the strain between the defect and its periodic copies, which the potential finds in a cell of 192 atoms. By a sum over point charges, the charge's interaction with its copies makes the barrier too high by about 0.5 eV divided by the static permittivity, which wasn't calculated.", "HSE06 samples the supercell's whole zone with one special k-point.", "The search follows a limited number of forms and hops, and can miss a lower path.", "Fixed settings of the search for hops, unless a run says otherwise: BFGS relaxes the defect's forms to 0.015 eV/Å or for 150 steps, whichever comes first. Each hop is first relaxed halfway along, in up to 5 of the roomiest ways past the atoms in between. Only hops that may bear on a barrier, and a few more, get a band, by one of those ways. Another way gets one only if its middle lies below that band's top, so a lower way can be missed. A band starts with 5 to 9 images between its ends, and has springs of 1 eV/Å² and the improved tangent. FIRE moves it to 0.3 eV/Å or for 25 steps, and then, with its top image climbing and looser limits for the others, to 0.04 eV/Å or for 80 steps. A band that passes a resting place is split there. A top image that hasn't settled is then moved on its own, by BFGS. A hop is given up if its ends relax to other places, if over 0.12 eV/Å is left on its top image, or if an atom jumps over 2.2 Å between images. In a larger cell BFGS relaxes each form and saddle to 0.01 eV/Å or for 110 steps, with a saddle kept from moving along its band. Any band still running 120 minutes into the search is stopped, and so is any relaxation at 180 minutes.", "Fixed settings of DFT's correction of a hop: it takes up to 10 quasi-Newton steps, which start from the potential's force constants and move no atom over 0.2 Å. They end once the next is predicted to change the energy by under 0.02 eV, or 0.06 after the last that is allowed, and that change is added. A saddle whose first forces reach 0.15 eV/Å (rms) is also tested by a step off it, if any step is left. HSE06 takes its own such steps after the semilocal functional's, from that one's geometry and force constants wherever it has settled the cell.", "The remaining notes are on the crystal's structure and ground state.", "The gap in r²SCAN is typically 20 to 30% too narrow, by our tests."], "structure": {"cell": {"a": 5.059, "c": 18.432}, "sites": [["Zn", "8b", 0.1374, 0.3457, 0.1991], ["P", "8b", 0.0087, 0.0178, 0.374], ["P", "8b", 0.1808, 0.6967, 0.441]], "relaxed_in": "r²SCAN", "starting_structure": "a measured one from the Crystallography Open Database"}, "values": {"barrier_eV": 1.19, "path_crosses_the_crystal": "along ⟨110⟩, or along a like direction in a separate row", "hops_calculated_in_DFT": [{"between": "two Zn sites", "length_Å": 4.04, "saddle_above_the_lowest_form_eV": 1.19}], "neighbours_of_the_moving_ion": {"at_the_limiting_saddle": "3 P at 2.28 to 2.65 Å", "nearest_other_atom_there": "P at 2.92 Å", "nearest_P_there_had_they_not_moved": "1.88 to 2.91 Å", "nearest_P_when_it_is_on_its_lattice_site": "4 at 2.35 to 2.40 Å"}, "size_correction_in_the_barrier_eV": -0.03, "by_the_learned_potential_alone": {"barrier_eV": 1.31, "energies_along_the_limiting_hop_without_size_correction_eV": [0.0, 0.41, 1.05, 1.28, 1.34, 1.22, 0.75, 0.22, 0.0], "limiting_hop_bows_by_Å": 0.7}}, "ground_state": {"method": "r²SCAN", "program": "dft", "energy_above_hull_meV_per_atom": 0, "magnetic_order": "none"}, "notes_on_the_results": {"notes": ["For comparison, r²SCAN by the DFT code puts the limiting saddle 1.25 eV above the same form of the vacancy, with the same correction for the cell's size, where HSE06 has 1.19.", "On the vacancy as r²SCAN had relaxed it, HSE06 found forces of 0.19 eV/Å (rms), and took 1 step, which moved atoms by up to 0.03 Å. On the saddle as r²SCAN had relaxed it, HSE06 found forces of 0.19 eV/Å (rms), and took 1 step, which moved atoms by up to 0.03 Å.", "Of 8 candidate hops, the potential has a finished band for 4. With no correction for the cell's size, it has the limiting hop's top at 1.34 eV. The lowest hops that this calculation left to the potential are one of 3.93 Å, with its top at 1.69 eV; one of 3.85 Å, at 1.70 eV; one of 4.15 Å, at 1.78 eV. Those with no finished band include one of 4.84 Å along ⟨101⟩, whose roughly relaxed middle lies at 2.52 eV.", "HSE06's barrier was sought only for the easiest path. In the semilocal functional, the easiest path takes 1.25 eV, and joining hops into one network in all three directions takes 1.61 eV, by a calculation that rests partly on structures which only the potential relaxed.", "In the supercell the potential has 1.34 eV for the saddle that limits its own easiest path, and on the same structures, with no atom moved, a second potential, PET-OMat, has 1.18 eV."]}, "run_times": {"this_property": ["HSE06 single point, 6 runs: from 29 s (24 atoms, 16 k-points) to 1.8 min (95 atoms, 1 k-point, charged cell) on 16 vCPUs (AMD EPYC), summing to 8.4 min.", "r²SCAN single point (24 atoms, 16 k-points): 13 s on 4 vCPUs (AMD EPYC).", "r²SCAN single point, 4 runs (95 atoms, 1 k-point, charged cell): 10 to 17 s each on 16 vCPUs (AMD EPYC), summing to 53 s.", "The learned potential PET-MAD, relaxations and nudged elastic bands for a vacancy's hops, then single points of the smaller cell in PET-OMat (95 atoms, at least 4 paths, minima and saddles relaxed again with 191 atoms): 2.3 min on 16 vCPUs (AMD EPYC).", "The learned potential PET-MAD, finite-difference Hessian to precondition DFT's steps, 2 runs (95 atoms): 70 to 71 s each on 4 vCPUs (Intel Xeon).", "Together these used 3.3 vCPU-hours."]}}